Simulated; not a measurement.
{"material": "amorphous Al₇₂Ge₂₈ oxide", "family": "silicate glasses and oxynitrides", "design": {"base": "Al", "second": "Ge", "second_percent": 28, "third": null, "third_percent": 0, "fourth": null, "fourth_percent": 0, "nitrogen": 0}, "nominal_atomic_percent": {"Al": 27.27, "Ge": 10.61, "O": 62.12}, "method": "The learned potential PET-MAD-S 1.6 cooled 6 melts of about 102 atoms (starting temperature 3100 to 3800 K) at 68 to 84 K/ps, with its pressure corrected to DFT's, to 45% of their starting temperature, and then to 300 K in a few ps. r²SCAN+rVV10 then relaxed each glass's atoms and volume at 0 K. Springs kept the hot anions from pairing. So fast a quench leaves more disorder than a real glass has, and the composition may really crystallise or unmix. VASP then calculated the cells in r²SCAN+rVV10 at one k-point, without spin. A cell counts as relaxed if no force is over 0.15 eV/Å. A learned potential proposes how the ions follow a strain or a field, and directions in which it slides are pinned. That can leave one cell's modulus a fifth too high. The moduli are Voigt's averages, an upper bound. Neighbours are counted within 1.32 times the cation's usual distance to its three nearest anions, and their means are over the cations. The mean bond length averages each kind of bond's median. The formation energy is from the elements' crystals and molecules, whose runs had their own cutoff and k-meshes, with no correction. The electrons' responses are plain r²SCAN's. The spectrum is of independent electrons on a finer mesh, with the empty bands raised by HSE06's shift. Tauc's line is fitted where α is 30,000 to 200,000 per cm, and no gap is given where it ends well below the cells' lowest transitions. The index is at 633 nm, from ε∞ in a finite field, with that spectrum's dispersion.", "check_against_measurements": {"summary": "Against measurements on dense films and bulk glasses of oxides and oxynitrides, this method's mean error, and its root-mean-square error in a change, were: density 1% low and 5% (45 cases); Young's modulus 18% low and 21% (29 cases); index 1% high and 3% (34 cases); dielectric constant κ 3% low and 37% (76 cases); Tauc gap 13% low and 23% (31 cases, and 1 with no value). Over amorphous materials of all sorts, they were 1% high and 2% for 50 bond lengths, and 1% high and 13% for 53 coordination numbers. No formation energy or thermal conductivity was compared.", "properties": {"density": {"bar": "met", "least_change_taken_as_resolved": "12%"}, "Young's modulus": {"bar": "missed, with an error in a change of 21% (23% among films), against a bar of 11% and 64% for predicting no change", "least_change_taken_as_resolved": "26%"}, "refractive index": {"bar": "missed, with an error in a change of 4.1% among films, against a bar of 3.5% and 19% for predicting no change", "least_change_taken_as_resolved": "7%"}, "dielectric constant κ": {"bar": "missed, with an error in a change of 37% (45% among films), against a bar of 15% and 90% for predicting no change", "least_change_taken_as_resolved": "45%"}, "Tauc gap": {"bar": "missed, with an error in a change of 23%, against a bar of 9% and 39% for predicting no change", "least_change_taken_as_resolved": "26%"}, "mean bond length": {"bar": "missed, with an error in a change of 2.7% among films, against a bar of 2% and 22% for predicting no change", "least_change_taken_as_resolved": "4%"}, "mean coordination number": {"bar": "missed, with an error in a change of 13% (15% among films), against a bar of 10% and 69% for predicting no change", "least_change_taken_as_resolved": "17%"}}}, "density_g_per_cm3": {"mean": 3.647, "standard_error": 0.022, "cells": 6}, "youngs_modulus_gpa": {"mean": 128.567, "standard_error": 4.745, "cells": 6}, "refractive_index": {"mean": 1.708, "standard_error": 0.004, "cells": 4}, "static_dielectric_constant": {"mean": 8.793, "standard_error": 0.405, "cells": 4}, "tauc_gap_ev": {"mean": 4.776, "standard_error": 0.047, "cells": 4}, "mean_coordination": {"mean": 4.575, "standard_error": 0.044, "cells": 6}, "mean_bond_length_angstrom": {"mean": 1.809, "standard_error": 0.004, "cells": 6}, "formation_energy_ev_per_atom": {"mean": -2.735, "standard_error": 0.005, "cells": 6}, "reuss_lower_bound_on_youngs_modulus_gpa": 121.694, "neighbours": {"Al": {"O": {"number": 4.679, "median_distance_angstrom": 1.82}}, "Ge": {"O": {"number": 4.308, "median_distance_angstrom": 1.778}}, "O": {"Al": {"number": 2.058, "median_distance_angstrom": 1.82}, "Ge": {"number": 0.733, "median_distance_angstrom": 1.778}}}, "spectrum": {"note": "Near and below the gap it includes the defect states that so fast a quench leaves.", "photon_energy_ev": [3.8, 4.3, 4.8, 5.3, 5.8, 6.3, 6.8, 7.3, 7.8], "epsilon_2": [0.0, 0.0, 0.019, 0.064, 0.22, 0.393, 0.636, 0.872, 1.065]}, "notes_on_the_results": {"remarks": ["HSE06's highest filled and lowest empty levels at Γ, which may be a defect's, lie 4.58, 4.48, 4.52, 4.53 eV apart in the cells. It puts the six levels on each side of the gap 1.29 eV further apart, on average, than r²SCAN does.", "Tauc's line is fitted to the cells' mean r²SCAN spectrum of independent electrons, raised by that much, where α is 30,000 to 200,000 cm⁻¹. α first reaches 10,000 cm⁻¹ at 5.35 eV and 100,000 cm⁻¹ at 6.70 eV.", "The cells' own indices are 1.708, 1.699, 1.707, 1.718, and those cells' mean density is 3.621 g/cm³."]}, "run_times": ["melt and quench on the learned potential PET-MAD-S 1.6 (with VASP's single points, to correct its pressure), 6 runs (100 to 103 atoms): 3,711 to 9,202 s each on 4 vCPUs (AMD EPYC, Intel Xeon).", "r²SCAN+rVV10 relaxation in VASP, 6 runs (100 to 103 atoms): 327 to 580 s each on 16 vCPUs (AMD EPYC, Intel Xeon).", "r²SCAN response to a field in VASP, 4 runs (103 atoms): 665 to 1,542 s each on 16 vCPUs (AMD EPYC, Intel Xeon).", "r²SCAN+rVV10 force constants in VASP, 4 runs (103 atoms): 856 to 1,238 s each on 16 vCPUs (AMD EPYC).", "r²SCAN+rVV10 elastic constants in VASP, 6 runs (100 to 103 atoms): 1,424 to 3,075 s each on 16 vCPUs (AMD EPYC).", "HSE06 levels in VASP, 4 runs (103 atoms): 160 to 234 s each on 16 vCPUs (AMD EPYC, Intel Xeon).", "r²SCAN optical spectrum in VASP, 4 runs (103 atoms): 450 to 948 s each on 16 vCPUs (AMD EPYC, Intel Xeon)."]}